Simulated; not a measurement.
{"formula": "Ni3SnS4", "space_group": "C2", "property": "phonon spectrum", "method": {"name": "harmonic phonons by finite displacements in r²SCAN", "program": "Our DFT code for the forces and phonopy 4.13 for the interpolation, with our own scripts for the force constants and sums", "known_error": "In our tests of r²SCAN, 11 of 136 crystals with a measured structure had an imaginary mode, and in 7 crystals whose lowest mode was at 20i to 73i cm⁻¹, VASP's lay within 9 cm⁻¹ of it."}, "notes": ["The force constants are from frozen waves at 6 distinct wavevectors, on a superlattice that is at least 10 Å across.", "The electrons are smeared by 0.15 eV, which weakens any anomaly that comes from the Fermi surface.", "The zone's boundary is listed only where a wave doubles the cell.", "The k-points can move a metal's low modes far: in our tests a denser mesh raised one by half in one metal, and made a large imaginary one real in another.", "The spectrum is that of this magnetic state, and weak moments that the real metal lacks could hide an instability.", "The dispersion's lines are in the reciprocal axes of the conventional cell, and run from Γ up to the wave that doubles the primitive cell. A point with * is interpolated, which is least sure for the lowest branches, and can make a real mode imaginary.", "A negative frequency is an imaginary one.", "Wavevectors q are in the reciprocal axes of the conventional cell.", "The values leave out spin–orbit coupling."], "caution": "Some of these results are doubtful; see the notes after them.", "values": {"has_imaginary_modes": true, "most_imaginary_frequency_cm-1": -50, "most_imaginary_at": "q = (1, 0, 1/2)", "highest_frequency_cm-1": 337, "optical_frequencies_at_gamma_cm-1": [55, 86, 94, 97, 109, 111, 174, 178, 180, 252, 291, 300, 302, 304, 309, 313, 314, 318, 320, 329, 330], "frequencies_at_zone_boundary_cm-1": {"q = (1, 0, 1/2)": [-50, 60, 69, 83, 86, 92, 102, 119, 135, 144, 172, 172, 257, 289, 291, 295, 300, 308, 310, 312, 318, 326, 329, 332], "q = (1, 0, 0)": [-39, 64, 67, 76, 79, 90, 94, 101, 136, 137, 182, 187, 278, 290, 298, 300, 303, 306, 308, 311, 313, 314, 325, 326], "q = (1/2, 1/2, 0)": [20, 70, 76, 86, 88, 92, 95, 116, 134, 151, 166, 175, 266, 285, 293, 295, 302, 305, 312, 315, 316, 320, 328, 337], "q = (1/2, 1/2, 1/2)": [37, 55, 69, 71, 74, 78, 87, 96, 140, 151, 164, 183, 269, 290, 300, 302, 306, 308, 309, 311, 314, 318, 320, 326], "q = (0, 0, 1/2)": [53, 59, 67, 84, 85, 94, 105, 114, 144, 144, 169, 171, 261, 289, 292, 299, 302, 308, 311, 316, 317, 320, 332, 335]}, "dispersion_cm-1": {"(ζ, 0, 0)": {"ζ = 0": [0, 0, 0, 55, 86, 94, 97, 109, 111, 174, 178, 180, 252, 291, 300, 302, 304, 309, 313, 314, 318, 320, 329, 330], "ζ = 1/4*": [-5, 24, 35, 53, 86, 93, 96, 107, 111, 176, 178, 179, 256, 291, 297, 303, 304, 308, 312, 314, 317, 321, 328, 330], "ζ = 1/2*": [13, 38, 50, 65, 84, 90, 93, 105, 110, 170, 180, 182, 266, 290, 294, 303, 305, 307, 310, 313, 315, 323, 325, 327], "ζ = 3/4*": [-30, 52, 63, 78, 83, 88, 93, 103, 117, 156, 181, 186, 276, 290, 293, 302, 304, 307, 309, 310, 312, 319, 325, 325], "ζ = 1": [-39, 64, 67, 76, 79, 90, 94, 101, 136, 137, 182, 187, 278, 290, 298, 300, 303, 306, 308, 311, 313, 314, 325, 326]}, "(0, ζ, 0)": {"ζ = 0": [0, 0, 0, 55, 86, 94, 97, 109, 111, 174, 178, 180, 252, 291, 300, 302, 304, 309, 313, 314, 318, 320, 329, 330], "ζ = 1/4*": [35, 45, 62, 64, 83, 93, 97, 106, 115, 167, 175, 180, 258, 288, 295, 301, 303, 308, 310, 315, 318, 323, 330, 330], "ζ = 1/2*": [44, 70, 71, 82, 86, 92, 100, 111, 132, 151, 166, 176, 266, 285, 294, 299, 300, 305, 310, 313, 318, 320, 329, 335], "ζ = 3/4*": [20, 64, 69, 78, 83, 94, 97, 104, 137, 147, 174, 179, 276, 287, 293, 298, 300, 305, 311, 311, 314, 317, 327, 331], "ζ = 1": [-39, 64, 67, 76, 79, 90, 94, 101, 136, 137, 182, 187, 278, 290, 298, 300, 303, 306, 308, 311, 313, 314, 325, 326]}, "(0, 0, ζ)": {"ζ = 0": [0, 0, 0, 55, 86, 94, 97, 109, 111, 174, 178, 180, 252, 291, 300, 302, 304, 309, 313, 314, 318, 320, 329, 330], "ζ = 1/8*": [19, 22, 36, 59, 80, 95, 100, 108, 112, 173, 177, 179, 256, 291, 297, 301, 305, 308, 313, 315, 317, 321, 327, 332], "ζ = 1/4*": [37, 42, 60, 68, 81, 96, 100, 108, 113, 170, 174, 176, 260, 290, 294, 299, 306, 307, 313, 314, 317, 323, 326, 334], "ζ = 3/8*": [50, 55, 64, 76, 91, 93, 106, 113, 120, 162, 170, 173, 261, 290, 293, 299, 304, 308, 311, 315, 317, 320, 330, 335], "ζ = 1/2": [53, 59, 67, 84, 85, 94, 105, 114, 144, 144, 169, 171, 261, 289, 292, 299, 302, 308, 311, 316, 317, 320, 332, 335]}}, "density_of_states": {"bin_width_cm-1": 20, "percent_of_modes": [1, 3, 4, 9, 12, 6, 2, 4, 8, 1, 0, 0, 1, 4, 11, 23, 11], "percent_imaginary": 0.8}, "mean_frequency_cm-1": null, "zero_point_energy_meV_per_atom": null, "vibrational_entropy_J_per_K_mol_atoms": null, "isochoric_heat_capacity_J_per_K_mol_atoms": null}, "structure": {"cell": {"a": 11.624, "b": 5.326, "c": 5.236, "beta": 116.05}, "sites": [["Ni", "2a", 0, 0, 0], ["Ni", "4c", 0.2389, 0.0097, 0.7422], ["Sn", "2b", 0, 0.5023, 0.5], ["S", "4c", 0.135, 0.7664, 0.9124], ["S", "4c", 0.1358, 0.2397, 0.3514]], "relaxed_in": "r²SCAN", "starting_structure": "a calculated one from the Open Quantum Materials Database"}, "ground_state": {"method": "r²SCAN", "program": "our DFT code", "energy_above_hull_meV_per_atom": 92, "magnetic_order": "antiferromagnetic", "kind_of_order_is_decided_in_this_method": false}, "notes_on_the_results": {"notes": ["The imaginary modes weren't calculated again with more k-points, although too few can make one where the bands are steep.", "There are imaginary modes at 2 of the 6 wavevectors that were calculated. The lowest calculated mode is 50i cm⁻¹ at q = (1, 0, 1/2). It has 75% of its kinetic energy on Ni and 25% on S. Ni moves furthest. So in r²SCAN the crystal would distort at 0 K, but that functional can invent such a mode in a magnetic metal. In our test it gave a stable ferromagnet (hcp Co) a mode of about 250i cm⁻¹ in two codes, where PBEsol has a real one at 266 cm⁻¹.", "The sums over the modes don't count as values, since they need every mode to be real. With every imaginary mode, which is 0.8% of all, taken as a real one of the same size, the sums over the zone give a mean frequency of 205 cm⁻¹, a zero-point energy of 38.0 meV per atom, and at 298 K an entropy of 31.6 and a heat capacity of 22.6 J/(K·mol of atoms). The lowest gap in the spectrum runs from 187 to 252 cm⁻¹.", "It's calculated as a metal, without LO–TO splitting, so if the real crystal has a gap, the top of each band of modes may be too low.", "The forces are those of its calculated antiferromagnetic order at 0 K.", "The remaining notes are on the crystal's structure and ground state.", "The crystal's relaxation began in space group I-42m with 8 atoms in the primitive cell, and didn't keep that symmetry.", "The magnetic order is undecided, since the lowest states are too close to rank with confidence. DFT often gives a metal weak moments that the real one lacks, so this one's may not be real.", "The ground state's bands, in r²SCAN, touch or overlap only slightly, and that functional can close a real gap."]}, "run_times": {"this_property": ["Our DFT code, r²SCAN single point, 115 runs (spin-polarised): from 42 s (16 atoms, 300 k-points) to 3.0 min (32 atoms, 150 k-points) on 16 vCPUs (AMD EPYC), summing to 3.3 h.", "phonopy, phonon spectrum and thermal properties from given force constants (8 atoms): 2 s on 4 vCPUs (Intel Xeon).", "phonopy, phonon density of states from given force constants (8 atoms): 1 s on 4 vCPUs (Intel Xeon).", "phonopy, phonon dispersion from given force constants (8 atoms): 2 s on 4 vCPUs (Intel Xeon).", "Together these used 53 vCPU-hours."]}}